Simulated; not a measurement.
{"formula": "Ca3Sn2S7", "space_group": "Pbam", "property": "effective masses", "method": {"name": "r²SCAN without spin–orbit coupling or phonons, as the bare bands' conductivity masses, averaged over each edge's carriers at 300 K", "program": "The DFT code and BoltzTraP2 26.3.1", "known_error": "In our tests against HSE06 with spin–orbit coupling, r²SCAN's mean masses were 8% off for the electrons of 12 semiconductors and 13% off for the holes of nine, which were mostly too light."}, "notes": ["A carrier's mass is the harmonic mean over directions.", "The distance to the next band is the least at one k-point, among the states within 0.1 eV of the edge.", "Spin–orbit coupling splits a degenerate valence top, and can make the holes' density-of-states mass lighter.", "Coordinates of k are in the reciprocal axes of the conventional cell."], "caution": "The crystal's structure or ground state is in some doubt; see the notes after the results.", "values": {"electron_mass_mₑ": 0.23, "electron_masses_by_direction_mₑ": {"along c": 0.19, "along b": 0.24, "along a": 0.27}, "electron_density_of_states_mass_mₑ": 0.22, "effective_density_of_conduction_states_at_300_K_per_cm3": 2.6e+18, "conduction_bottom_at": "Γ", "distance_to_the_next_conduction_band_eV": 1.06, "hole_mass_mₑ": 1.0, "hole_masses_by_direction_mₑ": {"along a": 0.38, "along c": 5.1, "along b": 12}, "hole_density_of_states_mass_mₑ": 3.4, "effective_density_of_valence_states_at_300_K_per_cm3": 1.6e+20, "valence_top_at": "zone-boundary point k = (0.5, 0.5, 0.5)", "distance_to_the_next_valence_band_eV": 0.0}, "structure": {"cell": {"a": 11.305, "b": 12.496, "c": 3.857}, "sites": [["Ca", "2a", 0, 0, 0], ["Ca", "4g", 0.1132, 0.3469, 0], ["Sn", "4h", 0.2146, 0.6052, 0.5], ["S", "2d", 0, 0.5, 0.5], ["S", "4g", 0.1435, 0.7082, 0], ["S", "4h", 0.0815, 0.1767, 0.5], ["S", "4h", 0.2054, 0.9285, 0.5]], "relaxed_in": "r²SCAN", "starting_structure": "a calculated one from the Alexandria database"}, "ground_state": {"method": "r²SCAN", "program": "dft", "energy_above_hull_meV_per_atom": 78, "magnetic_order": "none"}, "notes_on_the_results": {"notes": ["Two bands meet at the valence top, to within 5 meV.", "The remaining notes are on the crystal's structure and ground state.", "Another structure of this formula, one from the Materials Project in space group Ima2, lies 42 meV per atom below the crystal.", "At its size, the gap in r²SCAN is typically 20 to 40% too narrow, by our tests, and can be under half the real one."]}, "run_times": {"this_property": ["r²SCAN single point with band energies, 6 runs (24 atoms, 60 k-points): from 12 s (bands at 28 k-points) to 35 s (bands at 320 k-points) on 16 vCPUs (AMD EPYC), summing to 2.5 min.", "r²SCAN single point with band energies (24 atoms, 60 k-points, bands at 1 k-point): 20 s on 4 vCPUs (AMD EPYC).", "BoltzTraP2, band interpolation and Boltzmann transport (24 atoms, 10 bands, 668 irreducible k-points): 17 s on 4 vCPUs (AMD EPYC).", "Together these used 43 vCPU-minutes."]}}